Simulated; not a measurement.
{"formula": "Sc3Pd3In2Sn", "space_group": "Amm2", "property": "optical response and colour of a metal", "method": {"name": "r²SCAN", "program": "dft", "known_error": "In our tests on 21 metals, its reflectance near 633 nm missed the measured one by 4 percentage points in the median, but by 19 to 28 in copper, TiN and AuAl₂, and in an earlier test by 38 in VN."}, "notes": ["The spectrum is that of independent particles, without local fields or spin–orbit coupling. The free electrons' damping isn't calculated, but taken as 0.1 eV. The transitions between bands are smeared by 0.1 eV, and their lifetimes, which would smooth peaks and dips, are left out.", "A reflectance is a flat surface's at normal incidence, and the colour is that of its mirror reflection in daylight. They and ε are means over polarisations. The film is free-standing and has that mean ε, and the sunlight is AM1.5G. The sphere is far smaller than the wavelength, and a value for a range is a mean over photon energy.", "The lowest plasmon is taken as the first energy at which ε₁ rises through zero with an ε₂ under 2, or under 5 if that zero is sharp. The strongest peak of energy loss can lie far higher. Over 8 eV ε₁ often grazes zero, so the plasmon can be many eV wide, and another zero could have counted. Its energy hasn't been tested against measurement."], "values": {"unscreened_plasma_energy_of_free_electrons_eV": 3.08, "least_unscreened_plasma_energy_over_polarisations_eV": 1.84, "polarisation_of_plasmon_and_onset": "along a", "lowest_plasmon_eV": 11.73, "interband_onset_eV": null, "reflectance_percent": {"450 nm": 47, "550 nm": 56, "633 nm": 55, "650 nm": 56}, "permittivity_at_633_nm": {"ε1": 0.97, "ε2": 23}, "interband_ε2": {"0.5 eV": 16, "0.75 eV": 12, "1 eV": 28, "1.25 eV": 29, "1.5 eV": 33, "2 eV": 23, "3 eV": 13, "5 eV": 8.2}, "colour_CIELAB": {"L*": 79, "a*": -1, "b*": 8, "C*": 8}, "sunlight_absorbed_by_an_opaque_piece_percent": 45, "daylight_through_a_10_nm_film_percent": 23, "width_of_hyperbolic_range_eV": 0.21, "absorption_of_a_small_sphere_in_water_um2_per_um3": {"400 to 700 nm": 15, "700 to 1350 nm": 3.6}, "mean_interband_ε2_from_800_to_2500_nm": 23}, "structure": {"cell": {"a": 3.432, "b": 13.181, "c": 7.679}, "sites": [["Sc", "2a", 0, 0, 0], ["Sc", "4d", 0, 0.1993, 0.4147], ["Pd", "2a", 0, 0, 0.6027], ["Pd", "4e", 0.5, 0.1657, 0.1104], ["In", "4e", 0.5, 0.1378, 0.7487], ["Sn", "2b", 0.5, 0, 0.3325]], "relaxed_in": "r²SCAN", "starting_structure": "a guess, made by putting other elements into another crystal's structure, and relaxing or resizing it with learned potentials"}, "ground_state": {"method": "r²SCAN", "program": "dft", "energy_above_hull_meV_per_atom": 0, "magnetic_order": "none"}, "notes_on_the_results": {"notes": ["The free electrons' plasma energy is 3.08 eV (4.5 along a, 2.1 along b and 1.8 along c). The plasmon is given for light polarised along a, where the crystal conducts best. That polarisation's ε₁ first rises through zero at 0.82 eV, but with an ε₂ of 15 that is too damped to count as a plasmon. The lowest zero that is sharp, or has little loss, is the plasmon at 11.73 eV.", "Up to 8 eV, the mean ε₂ of the transitions between bands has a local peak of 33 at 1.5 eV. For light polarised along a, the ε₂ of the transitions between bands is already over 1 at 0.3 eV, the lowest energy that is looked at, so no onset is given. A clear window, in which it stays under 1 just above the plasmon, is looked for only where the plasmon lies under 5 eV.", "At 633 nm, by axis, ε is 0.18 + 17i along a, 5.0 + 25i along b and −2.3 + 29i along c. Depending on the polarisation, it reflects 51% along a, 54% along b and 61% along c, a contrast of 10 points.", "The absorption of a small sphere of it in water has no strong, clear peak between 0.5 and 5 eV, but rises to 65 μm² per μm³ by 5 eV. The sphere's plasmon needs ε₁ near −3.5 and a small ε₂.", "From 0.50 eV to 0.71 eV the crystal is hyperbolic: ε₁ is negative for one polarisation and positive for another, and in both larger in size than ε₂. The loss matters least at 0.60 eV, where ε is −40 + 19i along a, 12 + 16i along b and 24 + 11i along c. Its lower end is set by the positive ε₁, and just beyond it ε is 14 + 14i along c. Its upper end is set by the negative ε₁, and just beyond it ε is −15 + 15i along a."]}, "run_times": {"this_property": ["r²SCAN single point with independent-particle optics (9 atoms, 336 k-points, 84-point k-mesh for the optics, 147 bands, k·p interpolation between the k-points): 1.8 min on 4 vCPUs (AMD EPYC)."]}}